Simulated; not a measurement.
{"formula": "K3HoSi3O9", "space_group": "Pmn2_1", "property": "orbital make-up of the electronic states", "method": {"name": "r²SCAN, with Löwdin's projections of the states", "program": "our DFT code", "known_error": "In our tests on 61 crystals, our DFT code and VASP agreed within 0.05 eV on a centre and 1 point on a share nine times in ten, but another choice of orbitals often changes a share by 10 to 60% of itself, and typically moves a centre by 0.1 eV, or by 0.3 for an early metal's d and 0.7 for a metal's p."}, "notes": ["Our DFT code projects the states on free atoms' orbitals, made orthogonal by Löwdin's method, and our own script averages over energy, so counts and shares are approximate.", "A shell's centre is the mean energy of the middle 80% of its filled states, over all its element's atoms, and its marks are the means around their 10% and 90% points. Its count includes its share of the bonds, so a formally empty shell has one too.", "What a shell has below the lowest energy that is counted, as in the 2s bands of N, O and F, is left out, so its count can be short.", "Energies are from the valence-band top, and states are counted down to −12 eV, or −17 for K 3p. A shell may have gaps between its marks, so its centre is a mean and needn't be a level. Weight in a distant band can pull a mark far out, and the centre too.", "The shares of the highest filled and the lowest empty state are means over any states that are degenerate with them. Those within 0.3 eV can differ, since a flatter band nearby can outweigh that state.", "The d shell of Ho is wide enough to take in part of the neighbours' states, so its weight in the filled states can be too high.", "The remaining notes are on the crystal's structure and ground state.", "Ho is calculated as trivalent, with its 4f electrons held in the core, so their moment and levels are left out. Its PAW file is pslibrary's, regenerated with an added f projector that was set by agreement with VASP.", "The gap in r²SCAN is usually too narrow, but the 4f levels that are left out, above all Pr's and Tb's, can really lie inside a wide gap, and make the real one narrower still."], "caution": "Some of these results are doubtful; see the notes after them.", "structure": {"cell": {"a": 13.83, "b": 5.811, "c": 12.822}, "sites": [["K", "2a", 0, 0.1621, 0], ["K", "2a", 0, 0.2214, 0.2577], ["K", "2a", 0, 0.8081, 0.7142], ["K", "2a", 0, 0.8118, 0.4642], ["K", "4b", 0.2086, 0.343, 0.776], ["Ho", "4b", 0.2401, 0.8341, 0.6113], ["Si", "4b", 0.1099, 0.3138, 0.5198], ["Si", "4b", 0.115, 0.6646, 0.0913], ["Si", "4b", 0.215, 0.8356, 0.8985], ["O", "2a", 0, 0.3292, 0.4655], ["O", "2a", 0, 0.7257, 0.1016], ["O", "4b", 0.1167, 0.0842, 0.5885], ["O", "4b", 0.131, 0.5515, 0.5796], ["O", "4b", 0.1367, 0.6733, 0.9638], ["O", "4b", 0.1351, 0.408, 0.1329], ["O", "4b", 0.1691, 0.8667, 0.1528], ["O", "4b", 0.1775, 0.288, 0.4137], ["O", "4b", 0.1873, 0.8211, 0.7775], ["O", "4b", 0.2135, 0.0903, 0.9472]], "relaxed_in": "r²SCAN", "starting_structure": "a calculated one from the Materials Project"}, "values": {"filled_shells": {"K 3p": {"electrons_per_atom": 6.0, "centre_eV": -11.79, "lower_mark_eV": -12.4, "upper_mark_eV": -11.2}, "Ho 5d": {"electrons_per_atom": 1.2, "centre_eV": -2.37, "lower_mark_eV": -4.4, "upper_mark_eV": -0.6}, "Si 3p": {"electrons_per_atom": 0.9, "centre_eV": -3.78, "lower_mark_eV": -6.5, "upper_mark_eV": -1.4}, "O 2p": {"electrons_per_atom": 5.2, "centre_eV": -2.01, "lower_mark_eV": -5.1, "upper_mark_eV": -0.3}}, "shares_within_0.3_eV_of_the_valence_band_top_percent": {"O 2p": 96, "Si 3p": 1, "Ho 5d": 1, "the rest": 2}, "shares_within_0.3_eV_of_the_conduction_band_bottom_percent": {"O 2p": 3, "Ho 5d": 1, "the rest": 96}, "shares_of_the_highest_filled_state_percent": {"O 2p": 97, "the rest": 2}, "shares_of_the_lowest_empty_state_percent": {"Ho 5d": 1, "O 2p": 1, "the rest": 98}}, "ground_state": {"method": "r²SCAN", "program": "our DFT code", "energy_above_hull_meV_per_atom": 7, "magnetic_order_without_4f_moments": "none"}, "notes_on_the_results": {"notes": ["The highest energy at which K 3p holds most of the states is −11.21 eV, and the next band begins 3.20 eV above that.", "The rest of the states lies in shells that aren't named, such as most elements' outer s, or in no orbital, as between the atoms. At the conduction-band bottom it is so large that the named shells are a poor description. Most metals' empty p shells aren't projected on, so their neighbours' counts and shares take in part of that weight.", "The remaining notes are on the crystal's structure and ground state.", "Learned potentials relaxed some other structures of this formula and put them higher, and DFT didn't calculate them, so one may still be lower."]}, "run_times": {"this_property": ["Our DFT code, r²SCAN single point with density of states (64 atoms, 45 k-points, 200-point k-mesh for the density of states): 9.6 min on 16 vCPUs (AMD EPYC)."]}}